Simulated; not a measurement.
{"formula": "MnPd2As", "space_group": "Fm-3m", "property": "magnetocrystalline anisotropy and orbital moments", "method": {"name": "r²SCAN with spin–orbit coupling, by second variation with a local stand-in for r²SCAN's exchange–correlation kernel in the spins' response", "program": "dft", "known_error": "We haven't tested its orbital moments against measurements."}, "notes": ["Orbital moments are means over a site's atoms, within atomic spheres, in second variation, and positive where parallel to the atom's spin.", "The finest k-mesh has 729 points, with 47 empty bands and a smearing of 0.1 eV.", "The remaining notes are on the crystal's structure and ground state.", "r²SCAN can give a metal moments that are too large, or that the real one lacks, and can choose the wrong order."], "values": {"anisotropy_constant_MJ_per_m3": null, "spin_magnetisation_T": 0.82, "orbital_moments_μB": {"spins along a": {"Mn": 0.008}}}, "structure": {"cell": {"a": 6.254}, "sites": [["Mn", "4a", 0, 0, 0], ["Pd", "8c", 0.25, 0.25, 0.25], ["As", "4b", 0.5, 0.5, 0.5]], "relaxed_in": "r²SCAN", "starting_structure": "a calculated one from the Materials Project"}, "ground_state": {"method": "r²SCAN", "program": "dft", "energy_above_hull_meV_per_atom": 105, "magnetic_order": "ferromagnetic"}, "notes_on_the_results": {"notes": ["Spin–orbit coupling is added to the collinear state by second variation. In r²SCAN the spin moments within atomic spheres are Mn 4.17, Pd 0.05, As −0.08 μB.", "The crystal and its order are cubic, so to second order in the coupling no direction is favoured. The fourth-order constant that is left isn't calculated. In a metal it is usually some hundredths of a MJ/m³, but can be much more where an atom has a large orbital moment."]}, "run_times": {"this_property": ["r²SCAN single point with force-theorem magnetic anisotropy (4 atoms, 9×9×9 k-mesh, spin-polarised): 21 s on 4 vCPUs (AMD EPYC)."]}}